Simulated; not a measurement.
{"formula": "Hf2V2C3", "space_group": "C2/m", "property": "optical response and colour of a metal", "method": {"name": "r²SCAN", "program": "dft", "known_error": "In our tests on 21 metals, its reflectance near 633 nm missed the measured one by 4 percentage points in the median, but by 19 to 28 in copper, TiN and AuAl₂, and in an earlier test by 38 in VN."}, "notes": ["The spectrum is that of independent particles, without local fields or spin–orbit coupling. The free electrons' damping isn't calculated, but taken as 0.1 eV. The transitions between bands are smeared by 0.1 eV, and their lifetimes, which would smooth peaks and dips, are left out.", "A reflectance is a flat surface's at normal incidence, and the colour is that of its mirror reflection in daylight. They and ε are means over polarisations. The film is free-standing and has that mean ε, and the sunlight is AM1.5G. The sphere is far smaller than the wavelength, and a value for a range is a mean over photon energy.", "The lowest plasmon is taken as the first energy at which ε₁ rises through zero with an ε₂ under 2, or under 5 if that zero is sharp. The strongest peak of energy loss can lie far higher. Over 8 eV ε₁ often grazes zero, so the plasmon can be many eV wide, and another zero could have counted. Its energy hasn't been tested against measurement."], "structure": {"cell": {"a": 10.707, "b": 3.151, "c": 5.257, "beta": 107.67}, "sites": [["Hf", "4i", 0.3868, 0, 0.1573], ["V", "4i", 0.1496, 0, 0.3433], ["C", "2a", 0, 0, 0], ["C", "4i", 0.2475, 0, 0.7393]], "relaxed_in": "r²SCAN", "starting_structure": "a calculated one, made by putting other elements into a structure from the Materials Project or the Crystallography Open Database and relaxing it with the learned potential PET-OMat"}, "values": {"unscreened_plasma_energy_of_free_electrons_eV": 3.3, "least_unscreened_plasma_energy_over_polarisations_eV": 2.61, "polarisation_of_plasmon_and_onset": "in the direction in which the crystal conducts best", "lowest_plasmon_eV": 21.81, "interband_onset_eV": null, "reflectance_percent": {"450 nm": 40, "550 nm": 46, "633 nm": 53, "650 nm": 53}, "permittivity_at_633_nm": {"ε1": -0.12, "ε2": 18}, "interband_ε2": {"0.5 eV": 36, "0.75 eV": 38, "1 eV": 33, "1.25 eV": 26, "1.5 eV": 22, "2 eV": 17, "3 eV": 12, "5 eV": 11}, "plasmonic_quality_−ε1/ε2_at_633_nm": 0.01, "colour_CIELAB": {"L*": 74, "a*": 3, "b*": 7, "C*": 7}, "sunlight_absorbed_by_an_opaque_piece_percent": 48, "daylight_through_a_10_nm_film_percent": 30, "width_of_hyperbolic_range_eV": 0.0, "absorption_of_a_small_sphere_in_water_um2_per_um3": {"400 to 700 nm": 15, "700 to 1350 nm": 5.1}, "mean_interband_ε2_from_800_to_2500_nm": 31}, "ground_state": {"method": "r²SCAN", "program": "dft", "energy_above_hull_meV_per_atom": 25, "magnetic_order": "none"}, "notes_on_the_results": {"notes": ["The free electrons' plasma energy is 3.30 eV (3.6 along b, 3.6 at 40° from a and 2.6 at 22° from c). The plasmon is given for light polarised in the direction in which the crystal conducts best. That polarisation's ε₁ first rises through zero at 0.70 eV, but with an ε₂ of 30 that is too damped to count as a plasmon. The lowest zero that is sharp, or has little loss, is the plasmon at 21.81 eV.", "For light polarised in the direction in which the crystal conducts best, the ε₂ of the transitions between bands is already over 1 at 0.3 eV, the lowest energy that is looked at, so no onset is given. A clear window, in which it stays under 1 just above the plasmon, is looked for only where the plasmon lies under 5 eV.", "At 633 nm, by axis, ε is −2.8 + 18i at 5° from a, 0.41 + 18i nearly perpendicular to the ab plane and 2.0 + 19i along b. Depending on the polarisation, the reflectance runs from 51 to 55%, a contrast of 4 points.", "The absorption of a small sphere of it in water has no strong, clear peak between 0.5 and 5 eV, but rises to 43 μm² per μm³ by 5 eV. The sphere's plasmon needs ε₁ near −3.5 and a small ε₂.", "From 4.33 eV to 5.74 eV, ε₁ is negative for one polarisation and positive for another, and that is the widest of several such stretches. But to count as hyperbolic it has to be larger in size than ε₂ in both, and no such range is 0.05 eV wide. Within that stretch it comes nearest at 5.08 eV, where ε is −2.2 + 10i at 49° from a and 2.8 + 10i at 31° from c."]}, "run_times": {"this_property": ["r²SCAN single point with independent-particle optics (7 atoms, 768 k-points, 48 empty bands): 47 min on 4 vCPUs (AMD EPYC)."]}}